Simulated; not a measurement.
{"formula": "RbMnGaF6", "space_group": "P312", "property": "band gap and magnetic moments under pressure", "method": {"name": "r²SCAN+U (U = 1.7 eV on Mn), from cells of slightly less and more volume with the shape and atoms relaxed, at 0 K", "program": "dft", "known_error": "In our tests of r²SCAN on nine mostly stiff crystals without moments, the gap's dE/d ln V was on average 1.0 eV from the measured one and its dE/dP 7 meV per GPa, though a soft crystal's error per GPa can be many times that, and those tests say nothing of a magnet's slopes."}, "notes": ["The remaining notes are on the crystal's structure and ground state.", "In our tests on five chlorides and bromides, the gap in r²SCAN with a U was up to 1.5 eV too narrow. We have tested no fluoride, whose gap may be several eV too narrow.", "r²SCAN+U can choose the wrong magnetic order, or give one to a crystal that really has none."], "caution": "Some of these results are doubtful; see the notes after them.", "structure": {"cell": {"a": 5.431, "c": 5.972}, "sites": [["Rb", "1a", 0, 0, 0], ["Mn", "1d", "1/3", "2/3", 0.5], ["Ga", "1f", "2/3", "1/3", 0.5], ["F", "6l", 0.3956, 0.0305, 0.6807]], "relaxed_in": "r²SCAN+U (U = 1.7 eV on Mn)", "starting_structure": "a calculated one from the Alexandria database"}, "values": {"gap_slope_with_pressure_meV_per_GPa": 3.4, "gap_slope_with_log_volume_eV": -0.11, "least_direct_gap_slope_with_log_volume_eV": -0.15, "log_moment_slope_with_log_volume": 0.0, "hydrostatic_bulk_modulus_GPa": 32.6}, "ground_state": {"method": "r²SCAN+U", "program": "dft", "energy_above_hull_meV_per_atom": 11, "band_gap_eV": 3.93, "magnetic_order": "ferromagnetic", "kind_of_order_is_decided_in_this_method": false}, "notes_on_the_results": {"notes": ["With 2% less and more volume (steps of 0.02 in ln V), and the shape and atoms relaxed, in the same magnetic order, the pressure changes by +0.69 and −0.62 GPa, which is a bulk modulus of 32.6 GPa. Each 1% of volume changes a by 0.14% and c by 0.71%.", "The r²SCAN+U gap changes by +2 meV when squeezed and by −2 meV when stretched, so dE/d ln V is −0.11 eV and dE/dP is 3.4 meV per GPa.", "The least direct gap changes by +3 meV when squeezed and by −3 meV when stretched, so its dE/d ln V is −0.15 eV and its dE/dP is 4.6 meV per GPa.", "The integral of the spin density's size, which is 0.56 μB per atom, changes by 0.00% when squeezed and by 0.00% when stretched, so d ln m/d ln V is 0.00. The net moment doesn't change.", "A slope of under 1 eV in the volume is within the method's error, so even its sign is unsure.", "The remaining notes are on the crystal's structure and ground state.", "The magnetic order is undecided, since the lowest states are too close to rank with confidence.", "The gap depends on the order: in r²SCAN+U and on the same k-points, another state, with opposed spins and no net moment, has a gap that is 0.14 eV wider."]}, "run_times": {"this_property": ["r²SCAN+U relaxation in a fixed cell, 5 runs (9 atoms, 7×7×7 k-mesh, spin-polarised): from 13 s (1 step) to 37 s (4 steps) on 16 vCPUs (Intel Xeon), summing to 1.9 min.", "r²SCAN+U single point with band energies, 3 runs (9 atoms, 7×7×7 k-mesh, bands at 41 k-points, spin-polarised): 13 to 19 s each on 16 vCPUs (Intel Xeon), summing to 47 s.", "Together these used 43 vCPU-minutes."]}}